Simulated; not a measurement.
{"formula": "Mg2Mn(PO4)2", "space_group": "P2_1/c", "property": "lattice thermal conductivity", "of": {"temperature_K": 300}, "method": {"name": "the phonons' Boltzmann equation with three-phonon, four-phonon and isotope scattering but none by spins, and wave-like tunnelling between branches, on forces from r²SCAN+U", "program": "The DFT code, phono3py 4.13 and FourPhonon 1.3, with our own scripts for the force constants", "known_error": "In our test of r²SCAN near 300 K on 44 crystals that are bonded in three dimensions, it lay typically 13% above single crystals' measured values and 50% above polycrystals', and one in ten was off by a factor of 2. None of those was a metal or a magnet, or held hydrogen."}, "notes": ["The crystal is taken as perfectly ordered, and any mixing of its elements on one kind of site, as in a solid solution, would usually lower the conductivity, and greatly if their masses differ widely.", "The conductivity is a mean over directions, for the perfect lattice as it is at 0 K, whether or not that survives to this temperature.", "The force constants were fitted to the forces in 70 randomly displaced supercells, with Born charges found by perturbation theory with PBEsol+U, on the crystal as relaxed in that, with a U of 3.9 eV on Mn.", "The forces are those of the antiferromagnetic state that was calculated, at 0 K. Heat that the spins carry is left out, and so is their scattering of phonons. That scattering would lower the lattice's part, above all where the spins are disordered. In our test at 300 K, MnF₂, MnO and MnTe, and NiO and Fe₂O₃ with a U, came out at 0.7 to 1.4 times their measured conductivities, but Cr₂O₃ at 3.4 times.", "The strongest bonds set the cubic forces' share, which says little of a loosely held atom.", "The carriers' medians are weighted by the heat that each mode carries, and that of the free path needn't be the product of the other two. These medians follow whichever modes still carry the heat, so more scattering can raise them.", "Branches are counted from the lowest at each wavevector.", "The phonons' mesh has 225 wavevectors, and a listed mode's share of the heat is that of all its equivalent wavevectors together. The modes nearest Γ also stand for the longer waves that the mesh misses, so their shares, and those of the lowest frequencies, depend on the mesh.", "Tunnelling between branches is in the conductivity, and is left out of the shares of the heat and of the medians.", "The grains' walls are taken to scatter every phonon. The values by axis within one grain have the bulk crystal's tunnelling.", "An element's sites are numbered in the order in which the structure lists them.", "The heat capacity and the diffusivity too are the vibrations' alone.", "Wavevectors q are in the reciprocal axes of the conventional cell.", "The remaining notes are on the crystal's structure and ground state.", "In our tests on oxides of divalent Mn or Ni, the gap in r²SCAN with a U was mostly too narrow, by up to 1.8 eV.", "r²SCAN+U can choose the wrong magnetic order, or give one to a crystal that really has none."], "caution": "The crystal's structure or ground state is in some doubt; see the notes after the results.", "structure": {"cell": {"a": 5.095, "b": 8.413, "c": 8.977, "beta": 121.08}, "sites": [["Mg", "4e", 0.0126, 0.1406, 0.6071], ["Mn", "2a", 0, 0, 0], ["P", "4e", 0.3298, 0.6986, 0.2973], ["O", "4e", 0.1704, 0.6372, 0.7379], ["O", "4e", 0.1783, 0.5791, 0.1449], ["O", "4e", 0.2714, 0.6524, 0.4435], ["O", "4e", 0.3277, 0.2067, 0.1371]], "relaxed_in": "r²SCAN+U (U = 1.7 eV on Mn)", "starting_structure": "a calculated one from the Materials Project"}, "values": {"conductivity_W_per_m_K": 5.2, "conductivity_by_axis_W_per_m_K": {"a": 6.0, "b": 4.5, "c": 6.1}, "principal_conductivities_W_per_m_K": [4.5, 4.7, 6.5], "isotopically_pure_conductivity_W_per_m_K": 5.2, "conductivity_in_100_nm_grains_W_per_m_K": 3.8, "conductivity_by_axis_within_one_100_nm_grain_W_per_m_K": {"a": 4.4, "b": 3.4, "c": 4.3}, "frequency_below_which_heat_is_carried_in_100_nm_grains_cm-1": {"50%": 80, "90%": 205}, "percent_of_heat_by_the_lowest_three_branches_in_100_nm_grains": 63, "lattice_thermal_diffusivity_mm2_per_s": 2.4, "isochoric_heat_capacity_MJ_per_m3_K": 2.16, "heat_carriers": {"median_free_path_nm": 26, "median_speed_km_per_s": 3.4, "median_lifetime_ps": 7.3, "percent_of_heat_capacity_that_carries_half_the_heat": 1.1}, "frequency_below_which_heat_is_carried_cm-1": {"50%": 70, "90%": 173}, "percent_of_heat_by_frequency_cm-1": {"0 to 50": 27, "50 to 75": 30, "75 to 100": 16, "100 to 125": 8, "125 to 150": 6, "150 to 175": 4, "175 to 200": 2, "200 to 225": 2, "225 to 250": 1, "over 250": 4}, "percent_of_heat_by_branch": {"1": 30, "2": 24, "3": 18, "4": 5, "5": 3, "6": 3, "7 to 78": 17}, "modes_that_carry_the_most_heat": [{"branch": 3, "at": "q = (1/9, 0, −1/5)", "equivalent_wavevectors": 2, "frequency_cm-1": 61, "speed_km_per_s": 7.0, "lifetime_ps": 16, "percent_of_heat": 3.2}, {"branch": 2, "at": "q = (1/9, 1/5, 0)", "equivalent_wavevectors": 4, "frequency_cm-1": 45, "speed_km_per_s": 3.8, "lifetime_ps": 24, "percent_of_heat": 2.5}, {"branch": 3, "at": "q = (0, 0, 1/5)", "equivalent_wavevectors": 2, "frequency_cm-1": 52, "speed_km_per_s": 6.0, "lifetime_ps": 16, "percent_of_heat": 2.4}, {"branch": 1, "at": "q = (1/9, 0, −1/5)", "equivalent_wavevectors": 2, "frequency_cm-1": 31, "speed_km_per_s": 3.4, "lifetime_ps": 51, "percent_of_heat": 2.4}, {"branch": 3, "at": "q = (1/9, 1/5, −1/5)", "equivalent_wavevectors": 4, "frequency_cm-1": 78, "speed_km_per_s": 6.1, "lifetime_ps": 7.0, "percent_of_heat": 1.9}, {"branch": 2, "at": "q = (1/9, 0, −1/5)", "equivalent_wavevectors": 2, "frequency_cm-1": 32, "speed_km_per_s": 4.0, "lifetime_ps": 28, "percent_of_heat": 1.8}, {"branch": 2, "at": "q = (1/9, 1/5, −1/5)", "equivalent_wavevectors": 4, "frequency_cm-1": 43, "speed_km_per_s": 3.6, "lifetime_ps": 20, "percent_of_heat": 1.8}, {"branch": 2, "at": "q = (0, 1/5, 1/5)", "equivalent_wavevectors": 4, "frequency_cm-1": 42, "speed_km_per_s": 3.5, "lifetime_ps": 21, "percent_of_heat": 1.8}], "heat_capacity_weighted_anharmonic_linewidth_percent_of_frequency": 1.8, "cubic_forces_at_classical_thermal_displacements_percent_of_harmonic": 13, "four_phonon_percent_of_heat_carrying_phonons_scattering": 9, "tunnelling_percent_of_conductivity": 7}, "ground_state": {"method": "r²SCAN+U", "program": "dft", "energy_above_hull_meV_per_atom": 4, "magnetic_order": "antiferromagnetic"}, "notes_on_the_results": {"notes": ["The direction of the lowest principal value lies along b.", "The conductivity would be 9% higher without four-phonon scattering, and unchanged in the relaxation-time approximation.", "Our own correction for the longest sound waves, which phono3py's mesh samples poorly, gives 14% of the conductivity.", "Tunnelling isn't calculated again for the mean values without four-phonon scattering, with one isotope of each element and in grains, but is held at 0.37 W/(m K).", "By the fitted force constants, the lowest optical mode at Γ is 89 cm⁻¹, moving the atoms mostly along a, with 50% of its kinetic energy on O (22% on O3 and 22% on O4), 29% on Mn and 13% on P; and the lowest mode of the waves that double the cell, at q = (1/2, 0, 0), is 51 cm⁻¹, moving the atoms mostly along c, with 49% of its kinetic energy on O (19% on O3 and 19% on O2), 21% on Mg, 20% on P and 10% on Mn.", "A separate calculation of its harmonic spectrum, by frozen waves, found no imaginary mode at its own wavevectors.", "The remaining notes are on the crystal's structure and ground state.", "In rougher runs, whose k-points may differ, another magnetic order has nearly the lowest one's energy, and a gap in r²SCAN+U that is about 0.3 eV narrower."]}, "run_times": {"this_property": ["Drawing of randomly displaced supercells: 3 s on 4 vCPUs (Intel Xeon).", "r²SCAN+U single point, 74 runs (spin-polarised): from 13 s (78 atoms, 4 k-points) to 77 s (130 atoms, 6 k-points) on 16 vCPUs (AMD EPYC), summing to 36 min.", "PBEsol+U single point, 2 runs (26 atoms, spin-polarised): 8 s (36 k-points) and 25 s (144 k-points) on 16 vCPUs (AMD EPYC).", "PBEsol+U relaxation (26 atoms, 36 k-points, spin-polarised, 5 steps): 21 s on 16 vCPUs (AMD EPYC).", "PBEsol+U single point with band energies, 2 runs (26 atoms, 144 k-points, spin-polarised): 26 s (bands at 42 k-points) and 47 s (bands at 130 k-points) on 16 vCPUs (AMD EPYC).", "PBEsol+U DFPT permittivity and Born charges with their ground state (26 atoms, 36 k-points, spin-polarised): 5.0 min on 16 vCPUs (AMD EPYC).", "phono3py and FourPhonon, phonon Boltzmann transport with three-phonon scattering and randomly sampled four-phonon processes, after a fit of force constants to given forces (26 atoms, 225 three-phonon q-points): 6.4 min on 16 vCPUs (Intel Xeon).", "Together these used 13 vCPU-hours."]}}